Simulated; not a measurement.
{"formula": "BaNi4P2", "space_group": "R-3m", "property": "electric field gradients and quadrupole couplings", "method": {"name": "r²SCAN", "program": "our DFT code", "known_error": "In our tests on 74 crystals, 83 quadrupole couplings of various elements lay typically 10% from the measured ones, and within 25% four times in five, though small ones can be far off."}, "notes": ["The gradients are for atoms at rest. Vzz is the tensor's principal value of largest size. A coupling is the size of eQVzz/h, for the isotope's tabulated quadrupole moment Q (Stone, IAEA, INDC(NDS)-0833, 2021). A site's number counts its element's sites in the structure's order."], "caution": "Some of these results are doubtful; see the notes after them.", "structure": {"cell": {"a": 3.898, "c": 24.284}, "sites": [["Ba", "3a", 0, 0, 0], ["Ni", "6c", 0, 0, 0.1447], ["Ni", "6c", 0, 0, 0.444], ["P", "6c", 0, 0, 0.2357]], "relaxed_in": "r²SCAN", "starting_structure": "a calculated one from the Alexandria database"}, "values": {"sites": {"Ba": {"Vzz_1e21_V_per_m2": -15.9, "asymmetry": 0.0, "Vzz_axis": "along c (towards a neighbouring Ni)", "isotope": "137Ba", "quadrupole_coupling_size_MHz": 90.6, "highest_NQR_line_MHz": 45.3}, "Ni1": {"Vzz_1e21_V_per_m2": 3.1, "asymmetry": 0.0, "isotope": "61Ni", "quadrupole_coupling_size_MHz": 12.1, "highest_NQR_line_MHz": 6.07}, "Ni2": {"Vzz_1e21_V_per_m2": null}, "P": {"Vzz_1e21_V_per_m2": -2.4, "asymmetry": 0.0}}}, "ground_state": {"method": "r²SCAN", "program": "our DFT code", "energy_above_hull_meV_per_atom": 101, "magnetic_order": "none"}, "notes_on_the_results": {"notes": ["In 10²¹ V/m², Vzz comes out as under 0.005 in size at Ni2. That isn't given as a value, since it changes much with the k-points.", "The gradient at Ni1 is less sure than the known error says. In our repeats of gradients over 0.3 × 10²¹ V/m² that passed our other checks, our DFT code's and VASP's sizes differed by over a quarter at 17 of 48 sites of Ni and 12 of 44 of Ir, against 4% of all others.", "At Ni1 and P, a coarser mesh of k-points may change the gradient by up to a quarter, or by 0.04 × 10²¹ V/m² where it is small."]}, "run_times": {"this_property": ["Our DFT code, r²SCAN single point with electric field gradients (7 atoms, 4,624 k-points): 38 s on 16 vCPUs (Intel Xeon).", "Our DFT code, r²SCAN single point with electric field gradients (7 atoms, 2,048 k-points): 43 s on 4 vCPUs (Intel Xeon).", "Together these used 13 vCPU-minutes."]}}